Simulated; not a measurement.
{"formula": "Ca2InTaO6", "space_group": "C2/m", "property": "refractive index and optical absorption", "method": {"name": "r²SCAN by independent particles, moved to HSE06's gap, without excitons, local fields, phonons or spin–orbit coupling", "program": "dft", "known_error": "In our tests on 54 crystals with direct gaps over 1.2 eV, it missed the refractive index measured below the gap by 3% on average, while Abbe numbers were about a quarter too high, and absorption near the edge was often only half the measured."}, "notes": ["The onsets share the error of HSE06's gap. In our tests on 35 oxides of early transition metals to which it gave over 4 eV, HSE06's gap was always wider than the measured one, mostly an edge of absorption, by 1.0 eV on average.", "Coordinates of k are in the reciprocal axes of the conventional cell.", "The remaining notes are on the crystal's structure and ground state.", "In a wide-gap oxide of Ti, V, Nb, Ta, Mo or W, the gap in r²SCAN is typically 0 to 15% below the measured edge of absorption, by our tests."], "caution": "The crystal's structure or ground state is in some doubt; see the notes after the results.", "values": {"refractive_index_at_long_wavelengths": 1.97, "electronic_permittivity": 3.89, "refractive_index_at_589_nm": 2.01, "refractive_index_at_589_nm_by_polarisation": {"along b": 2.0, "at 8° from a": 2.01, "nearly perpendicular to the ab plane": 2.03}, "birefringence_at_long_wavelengths": 0.027, "birefringence_at_589_nm": 0.029, "abbe_number": 37, "onset_of_direct_absorption_at_1_per_μm_eV": 5.92, "onset_above_band_gap_eV": 0.54, "onset_of_direct_absorption_at_10_per_μm_eV": 6.21, "direct_absorption_at_589_nm_per_μm": 0, "efficiency_of_an_ideal_solar_cell_0.5_μm_thick_by_direct_absorption_percent": 0.0}, "structure": {"cell": {"a": 9.694, "b": 5.67, "c": 5.616, "beta": 124.88}, "sites": [["Ca", "4i", 0.2491, 0, 0.7252], ["In", "2a", 0, 0, 0], ["Ta", "2d", 0, 0.5, 0.5], ["O", "4i", 0.2637, 0, 0.1507], ["O", "8j", 0.0631, 0.2573, 0.3244]], "relaxed_in": "r²SCAN", "starting_structure": "a calculated one from the Alexandria database"}, "ground_state": {"method": "r²SCAN", "program": "dft", "energy_above_hull_meV_per_atom": 30, "magnetic_order": "none"}, "notes_on_the_results": {"notes": ["Every transition is moved up by 1.05 eV, which makes the least direct gap 5.42 eV, as in HSE06. The band gap in HSE06 is 5.38 eV, and without phonons nothing is absorbed between the two.", "The transition across r²SCAN's least direct gap, at the zone-boundary point k = (1, 0, 0), is forbidden or nearly so: its Kane energy 2|p|²/m is under 0.01 eV. The first transition at that point whose mean Kane energy is 1 eV or more lies 0.78 eV higher.", "Direct absorption that is under 1 per μm, but can still matter in a thick piece, begins at the least direct gap of 5.42 eV.", "Some polarisation reaches 1 per μm at 5.83 eV, and at 6.11 eV all of them do, a spread of 0.28 eV. The first polarisation lies nearly perpendicular to the bc plane and the last at 5° from c, 76° apart.", "Up to 12 eV, the mean ε₂, smoothed by 0.1 eV, has peaks of 7.2 at 6.8 eV and 4.8 at 9.0 eV.", "The remaining notes are on the crystal's structure and ground state.", "The crystal lies 30 meV per atom above another structure of this formula, one from the Materials Project in space group P2_1/c."]}, "run_times": {"this_property": ["HSE06 single point with band energies (10 atoms, 48 k-points, bands at 6 k-points): 17 s on 16 vCPUs (AMD EPYC).", "r²SCAN single point with independent-particle optics, 2 runs (10 atoms, 5×5×5 k-mesh): 22 s (1 k-point for the optics, 33 empty bands) and 5.1 min (44 empty bands, k·p interpolation between the k-points) on 4 vCPUs (AMD EPYC).", "Together these used 26 vCPU-minutes."]}}